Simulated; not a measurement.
{"formula": "CdSO3", "space_group": "P2_1/c", "property": "band gap", "method": {"name": "HSE06, without phonons or spin–orbit coupling, but for the values that name the coupling", "program": "dft", "known_error": "In our tests on crystals other than halides to which it gave 4 to 6 eV, HSE06 missed 14 measured band gaps by 0.4 eV on average, nearly always too narrow, and 28 edges of absorption by as much, either way."}, "values": {"band_gap_eV": 4.96, "gap_type": "direct", "valence_top_at": "Γ", "conduction_bottom_at": "Γ", "least_direct_gap_eV": 4.96, "band_gap_with_spin_orbit_eV": 4.96}, "structure": {"cell": {"a": 5.583, "b": 12.663, "c": 8.575, "beta": 100.86}, "sites": [["Cd", "4e", 0.1276, 0.2463, 0.1555], ["Cd", "4e", 0.3192, 0.5794, 0.1129], ["S", "4e", 0.0914, 0.5213, 0.7449], ["S", "4e", 0.4685, 0.6749, 0.5133], ["O", "4e", 0.0092, 0.592, 0.2568], ["O", "4e", 0.0827, 0.0763, 0.6585], ["O", "4e", 0.2562, 0.7447, 0.001], ["O", "4e", 0.3019, 0.2419, 0.9221], ["O", "4e", 0.336, 0.5213, 0.8629], ["O", "4e", 0.4895, 0.1581, 0.1574]], "relaxed_in": "r²SCAN", "starting_structure": "a calculated one from the Materials Project"}, "ground_state": {"method": "r²SCAN", "program": "dft", "energy_above_hull_meV_per_atom": 112, "band_gap_eV": 3.95, "magnetic_order": "none"}, "notes_on_the_results": {"notes": ["Spin–orbit coupling doesn't change the gap in r²SCAN on this structure, and so is taken not to change HSE06's.", "The remaining notes are on the crystal's structure and ground state.", "Another structure of this formula, one from the Materials Project in space group P2_1/c too but with its atoms arranged differently, lies 6 meV per atom below the crystal."]}, "run_times": {"this_property": ["HSE06 single point with band energies (40 atoms, 12 k-points, bands at 6 k-points): 46 s on 16 vCPUs (Intel Xeon).", "r²SCAN+SOC single point with band energies (40 atoms, 20 k-points, with a search for the band edges over many further k-points): 45 s on 16 vCPUs (Intel Xeon).", "Together these used 24 vCPU-minutes.", "Of these, the runs added for a study of the band edges with spin–orbit coupling (methods run: r²SCAN+SOC) used 12 vCPU-minutes.", "A calculation may also rest on runs that weren't added for it."]}}